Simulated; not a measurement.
{"formula": "TiSe2", "space_group": "P-3m1", "property": "relaxed structure and ground state", "method": {"name": "LAK", "program": "VASP 6.6.1", "in_general": "The crystal is relaxed with density functional theory in VASP, a plane-wave PAW code, using LAK, a meta-GGA functional, with spin. DFT starts from a learned potential's guess (PET-MAD or PET-OMat) where that lies near the starting structure, and from the starting structure too where the guess goes far. A few collinear magnetic orders are tried wherever a moment survives, and the relaxation keeps the starting symmetry unless such an order lowers it. All this is at 0 K, for perfectly ordered crystals, without zero-point energy, spin–orbit coupling, a Hubbard U or long-range dispersion forces. VASP gives the energies, forces and stresses, and our own optimiser moves the atoms and the cell, with the stress corrected for the finite cutoff."}, "values": {"volume_Å3_per_atom": 24.09, "density_g_per_cm3": 4.73, "formation_energy_eV_per_atom": -1.194, "band_gap_eV": 0.0, "magnetic_order": "none"}, "structure": {"cell": {"a": 3.618, "c": 6.377}, "sites": [["Ti", "1a", 0, 0, 0], ["Se", "2d", "1/3", "2/3", 0.2375]], "relaxed_in": "LAK", "starting_structure": "a measured one from the Crystallography Open Database", "before_relaxation": {"space_group": "P-3m1", "cell": {"a": 3.548, "c": 5.998}, "sites": [["Ti", "1a", 0, 0, 0], ["Se", "2d", "1/3", "2/3", 0.25]]}}, "measured": ["Measured at an unlisted temperature: a = 3.548 Å and c = 5.998 Å (Angewandte Chemie (German Edition) 60, 68, 1948; COD 1537860). The relaxed volume is 10.6% larger. In the measured cell, the relaxed fractional coordinates put every atom within 0.08 Å of its measured place."], "notes_on_the_results": {"notes": ["Relaxed TiSe₂: space group P-3m1, 3 atoms in the primitive cell, 24.09 Å³ per atom, 4.73 g/cm³", "Neighbours: Ti has 6 Se at 2.58 Å [TiSe₆ octahedron]. Se has 3 Ti at 2.58 Å. The shortest Ti–Ti distance is 3.62 Å.", "The strongest bonds, judged by their lengths, form layers, and the shortest contact between those is Se–Se at 3.95 Å.", "Formation energy: −1.194 eV per atom, from ω-Ti (space group P6/mmm, ferrimagnetic in LAK, unlike the real metal; LAK puts this form 16 meV per atom lower than hcp Ti) and trigonal Se (space group P3_121).", "Magnetism: no moments. No lower state came from starting with parallel spins. The first, coarse run had moments, which died in the relaxation.", "Band gap (LAK): none, or under 0.05 eV, as the valence and conduction bands touch or nearly do. The density of states at the Fermi level, averaged over about 0.1 eV, is 0.05 per eV per atom."]}, "run_times": {"this_calculation": ["VASP, LAK single point, 3 runs (3 atoms, light settings): from 22 s (75 k-points, spin-polarised) to 57 s (375 k-points, spin-polarised) on 4 vCPUs (AMD EPYC), summing to 1.9 min.", "The learned potential PET-OMat, finite-difference Hessian to precondition DFT's relaxation, 3 runs (3 atoms): 11 to 14 s each on 4 vCPUs (AMD EPYC), summing to 36 s.", "VASP, LAK relaxation, 2 runs (3 atoms, 375 k-points, spin-polarised, 4 steps): 4.1 to 5.3 min each on 4 vCPUs (AMD EPYC).", "VASP, LAK relaxation (3 atoms, 1,944 k-points, 3 steps): 2.1 min on 16 vCPUs (AMD EPYC).", "VASP, LAK single point with band energies (3 atoms, 726 k-points, bands at 849 k-points): 12 min on 4 vCPUs (AMD EPYC).", "Together these used 2.1 vCPU-hours."]}}